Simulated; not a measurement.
{"property": "binding energies and charge levels of a defect pair", "host": "zinc-blende InP", "formula": "InP", "space_group": "F-43m", "defect": "O on a site of P next to a vacancy of P", "symbol": "O_P–v_P", "method": "The defects' values and the gaps are calculated by DFT, and not measured. The main ones are the hybrid HSE06's, with r²SCAN's beside them where those were obtained. The program is the DFT code, a plane-wave PAW code, at 420 eV, with one mean-value k-point in each supercell. In every functional the cell is held at r²SCAN's lattice, and the host's sites and the distances between them are r²SCAN's. At each charge r²SCAN relaxed many starts in the small cell (sites, bonds made or broken, spins and random moves), and the best of those in the main cell. HSE06 then relaxed the best few at the charges that might be stable, with further starts where a carrier might settle on one atom. In the main cell the lowest states' energies add r²SCAN's change from that k-point to a 2×2×2 mesh. Charged cells have Kumagai and Oba's correction (Phys. Rev. B 89, 195205), by our own code, with the static permittivity. Band edges are the perfect crystal's in the same functional, a hybrid's from a coarse mesh plus r²SCAN's change to a fine one, and they aren't shifted to the measured gap. As a check of the size, r²SCAN's lowest structures were relaxed again in the large cell. There is no spin–orbit coupling, dispersion term or vibrational energy. Each run's spin is collinear and fixed. Open shells with no net spin were tried only on dangling bonds in a covalent crystal, or where some moments had turned over by themselves. Holes on separate anions were mostly tried only with parallel spins, so their net spin is undecided.", "known_error": "Against 60 measured levels of pairs, most of them in Si and none a deep one in an oxide, this method's HSE06 missed by 0.09 eV on average and by at most 0.42, so close levels or spins may be in the wrong order, and 14 of the 60 came out metastable or at or beyond a band's edge. Against 18 measured binding energies HSE06 missed by 0.21 eV on average and by at most 0.74, nearly always binding too strongly. Other functionals' values weren't checked against measurements. Levels in wide-gap oxides and nitrides are probably less sure, since they move with the share of exact exchange. The large cell moved about 95% of r²SCAN's levels and bindings by 0.09 eV or less, though it tends to move a layered host's further. Searching 61 defects again, with three times the random moves, found a lower state in HSE06 for 5 of them, by 0.2 to 0.5 eV, and at 7 of 183 stable charges.", "definitions": "The two parts are nearest neighbours of their kinds of site, and an interstitial lies beside its partner or on an atom beside it. A binding energy is the separate parts' energy less the pair's, so it's positive where they attract. At a fixed charge the parts share it in the cheapest way that their counted states allow, which may leave a hole (h⁺) or an electron (e⁻) to the crystal. At a given Fermi level each has its own stable charge, and electrons come and go at that level. A neutral defect is the lowest of its neutral state and its charged ones with their carriers given to the crystal, at the band's edge or self-trapped. Each charge has the lowest sites, shape and spin that were found for it, so a level may join states on unlike sites. Levels are thermodynamic. Stable charges, structures and unlabelled values are HSE06's. A level at or just beyond an edge is of a localised state, and may lie inside the real gap, above all where HSE06's is too narrow. Another functional's values are for the same charges, from its own valence band, and may lie outside its own gap. They're left out where no such state was obtained in it, or its lowest isn't counted. A state isn't counted if a carrier has over 30% of its weight spread on the far half of the atoms, so shallow, hydrogen-like levels are missing, and such a donor or acceptor shows as charged across the gap. Nor is one in which the host breaks down at an extreme charge, by joining its anions with more holes than the parts bring or by further atoms leaving their sites, though most that have a milder charge's shape do count, as do most pairs with v_O at +2. Such states weren't searched in full. A state's energy is its cell's less the perfect cell's, with its electrons exchanged at the valence band's top and no reservoir for its atoms. Its nearest atoms are in Å from its middle. An atom's moment is the spin in its share of the cell, which can be a neighbour's dangling bond's. A small v is a vacancy.", "notes_with_values_in_HSE06_unless_they_name_another_method": ["Some of these results are doubtful; see the notes after them."], "band_gap_eV": {"HSE06": 1.35, "r2SCAN": 1.03}, "binding_energies": {"at_fixed_charge": [{"reaction": "O_P(+1) + v_P(+1) → O_P–v_P(+2)", "binding_eV": {"HSE06": 0.2, "r2SCAN": 0.05, "r2SCAN_in_the_large_cell": 0.05}}, {"reaction": "O_P(+1) + v_P(-1) → O_P–v_P(0)", "binding_eV": {"HSE06": 0.91, "r2SCAN": 0.73, "r2SCAN_in_the_large_cell": 0.73}}], "by_fermi_level_in_HSE06": [{"fermi_level": "the valence band's top", "reaction": "O_P(+1) + v_P(+3) + 2 e⁻ → O_P–v_P(+2)", "binding_eV": {"HSE06": -0.37}}, {"fermi_level": "mid-gap", "reaction": "O_P(+1) + v_P(+1) → O_P–v_P(+2)", "binding_eV": {"HSE06": 0.2}}, {"fermi_level": "the conduction band's bottom", "reaction": "O_P(0) + v_P(-1) → O_P–v_P(0) + e⁻", "binding_eV": {"HSE06": 0.7}}], "between_neutral_defects_in_HSE06": {"binding_eV": {"HSE06": 1.1}, "with_their_carriers_in_the_crystal": []}}, "stable_charges_in_HSE06": [2, 0], "charge_transition_levels": [{"transition": "(+2/0)", "above_valence_band_eV": {"HSE06": 0.73, "r2SCAN": 0.44, "r2SCAN_in_the_large_cell": 0.42}, "below_conduction_band_in_HSE06_eV": 0.62}], "levels_of_metastable_charges_between": [{"transition": "(+2/+1)", "above_valence_band_eV": {"HSE06": 0.78, "r2SCAN": 0.44, "r2SCAN_in_the_large_cell": 0.42}, "below_conduction_band_in_HSE06_eV": 0.57}, {"transition": "(+1/0)", "above_valence_band_eV": {"HSE06": 0.68, "r2SCAN": 0.44, "r2SCAN_in_the_large_cell": 0.43}, "below_conduction_band_in_HSE06_eV": 0.67}], "levels_at_or_just_beyond_an_edge_in_HSE06": [{"transition": "(+4/+2)", "above_valence_band_eV": {"HSE06": -0.09, "r2SCAN": -0.37, "r2SCAN_in_the_large_cell": -0.37}, "below_conduction_band_in_HSE06_eV": 1.44}], "parts_alone": {"O_P": {"stable_charges_in_HSE06": [1, 0], "charge_transition_levels": [{"transition": "(+1/0)", "above_valence_band_eV": {"HSE06": 1.14, "r2SCAN": 0.87, "r2SCAN_in_the_large_cell": 0.86}, "below_conduction_band_in_HSE06_eV": 0.21}], "levels_at_or_just_beyond_an_edge_in_HSE06": [{"transition": "(0/-1)", "above_valence_band_eV": {"HSE06": 1.43, "r2SCAN": 1.14, "r2SCAN_in_the_large_cell": 1.12}, "below_conduction_band_in_HSE06_eV": -0.08}]}, "v_P": {"stable_charges_in_HSE06": [3, 1, -1], "charge_transition_levels": [{"transition": "(+3/+1)", "above_valence_band_eV": {"HSE06": 0.29, "r2SCAN": -0.04, "r2SCAN_in_the_large_cell": -0.04}, "below_conduction_band_in_HSE06_eV": 1.06}, {"transition": "(+1/-1)", "above_valence_band_eV": {"HSE06": 1.08, "r2SCAN": 0.77, "r2SCAN_in_the_large_cell": 0.77}, "below_conduction_band_in_HSE06_eV": 0.27}], "levels_of_metastable_charges_between": [{"transition": "(+3/+2)", "above_valence_band_eV": {"HSE06": 0.46, "r2SCAN": 0.11, "r2SCAN_in_the_large_cell": 0.12}, "below_conduction_band_in_HSE06_eV": 0.89}, {"transition": "(+2/+1)", "above_valence_band_eV": {"HSE06": 0.11, "r2SCAN": -0.2, "r2SCAN_in_the_large_cell": -0.2}, "below_conduction_band_in_HSE06_eV": 1.24}, {"transition": "(+1/0)", "above_valence_band_eV": {"HSE06": 1.22, "r2SCAN": 0.86, "r2SCAN_in_the_large_cell": 0.85}, "below_conduction_band_in_HSE06_eV": 0.13}, {"transition": "(0/-1)", "above_valence_band_eV": {"HSE06": 0.95, "r2SCAN": 0.69, "r2SCAN_in_the_large_cell": 0.68}, "below_conduction_band_in_HSE06_eV": 0.4}]}}, "states": [{"method": "HSE06, with r²SCAN's change to the finer mesh in its energy", "charge": 4, "stable_for_fermi_levels_eV": null, "net_spin_μB": 0, "structure": "One O lies 0.50 Å from a 4-fold site of P, with 3 In at 2.09 to 2.25 Å. A 4-fold site of P is empty, 4.35 Å from the O.", "energy_eV": {"HSE06": 948.216}, "of_which_Kumagai_Oba_correction_eV": 1.104}, {"method": "HSE06, with r²SCAN's change to the finer mesh in its energy", "charge": 3, "stable_for_fermi_levels_eV": null, "net_spin_μB": 1, "structure": "One O lies on a 4-fold site of P, with 4 In at 2.32 to 2.34 Å. A 4-fold site of P is empty, 4.33 Å from the O. Its largest moments, in μB, are 0.42 on In.", "energy_eV": {"HSE06": 948.359}, "of_which_Kumagai_Oba_correction_eV": 0.564}, {"method": "HSE06, with r²SCAN's change to the finer mesh in its energy", "charge": 2, "stable_for_fermi_levels_eV": [0.0, 0.73], "net_spin_μB": 0, "structure": "One In lies between the sites, with 2 P at 2.60 Å and 1 In at 3.10 Å. One O lies 0.55 Å from a 4-fold site of P, with 3 In at 2.17 to 2.19 Å. A 4-fold site of P is empty, 1.89 Å from the In and 4.64 Å from the O. A 4-fold site of In is empty, 1.07 Å from the In and 3.10 Å from the O. The two empty sites are 2.56 Å apart. Those two atoms are 4.07 Å apart.", "energy_eV": {"HSE06": 948.046}, "of_which_Kumagai_Oba_correction_eV": 0.207, "nearest_atoms": ["In -0.65 0.65 0.90", "O 1.91 -1.91 -0.99", "In 0.36 -3.01 -2.04", "In 3.01 -0.36 -2.04", "In 2.99 -2.99 0.57", "P -1.37 -1.48 2.20", "P 1.48 1.37 2.20", "In -2.84 2.84 0.90", "In -3.07 -0.36 -2.38", "In 0.36 3.07 -2.38"], "next_state_found": {"method": "HSE06", "higher_by_eV": {"HSE06": 0.37}, "net_spin_μB": 0, "structure": "One O lies 0.49 Å from a 4-fold site of P, with 3 In at 2.10 to 2.25 Å. A 4-fold site of P is empty, 4.31 Å from the O. Of the host's other atoms, these have drawn together: In–In from 4.18 to 3.33 Å."}}, {"method": "HSE06, with r²SCAN's change to the finer mesh in its energy", "charge": 1, "stable_for_fermi_levels_eV": null, "net_spin_μB": 1, "structure": "One In lies between the sites, with 2 P at 2.63 to 2.71 Å and 2 In at 3.06 to 3.32 Å. One O lies 0.58 Å from a 4-fold site of P, with 3 In at 2.17 to 2.18 Å. A 4-fold site of In is empty, 1.13 Å from the In and 3.14 Å from the O. A 4-fold site of P is empty, 1.63 Å from the In and 4.67 Å from the O. The two empty sites are 2.56 Å apart. Those two atoms are 4.01 Å apart. Its largest moments, in μB, are 0.24 on In, 0.20 on In and 0.14 on In.", "energy_eV": {"HSE06": 948.823}, "of_which_Kumagai_Oba_correction_eV": 0.017}, {"method": "HSE06, with r²SCAN's change to the finer mesh in its energy", "charge": 0, "stable_for_fermi_levels_eV": [0.73, 1.35], "net_spin_μB": 0, "structure": "One In lies between the sites, with 2 P at 2.60 Å and 1 In at 2.87 Å. One O lies 0.60 Å from a 4-fold site of P, with 3 In at 2.17 to 2.18 Å. A 4-fold site of P is empty, 1.94 Å from the In and 4.68 Å from the O. A 4-fold site of In is empty, 1.27 Å from the In and 3.16 Å from the O. The two empty sites are 2.56 Å apart. Those two atoms are 4.36 Å apart. Of the host's other atoms, these have drawn together: In–In from 4.18 to 3.21 Å.", "energy_eV": {"HSE06": 949.505}, "of_which_Kumagai_Oba_correction_eV": 0, "nearest_atoms": ["In 1.03 -0.74 0.74", "O -1.07 1.96 -1.96", "In 0.51 3.01 -3.01", "In -2.13 0.38 -3.01", "In -2.13 3.02 -0.38", "In -2.20 -0.17 2.43", "In -2.20 -2.43 0.16", "P 2.19 1.50 1.36", "P 2.19 -1.36 -1.50", "In 1.01 -2.78 2.78"], "next_state_found": {"method": "HSE06, with r²SCAN's change to the finer mesh in its energy", "higher_by_eV": {"HSE06": 0.08}, "net_spin_μB": 0, "structure": "One O lies 0.51 Å from a 4-fold site of P, with 4 In at 2.19 to 2.79 Å. A 4-fold site of P is empty, 4.64 Å from the O. Of the host's other atoms, these have drawn together: In–In from 4.18 to 3.27 Å."}}, {"method": "HSE06, with r²SCAN's change to the finer mesh in its energy", "charge": -1, "stable_for_fermi_levels_eV": null, "net_spin_μB": 1, "structure": "One O lies 0.50 Å from a 4-fold site of P, with 4 In at 2.18 to 2.82 Å. A 4-fold site of P is empty, 4.62 Å from the O. Of the host's other atoms, these have drawn together: In–In from 4.18 to 3.23 Å. Its largest moments, in μB, are 0.30 on In and 0.12 on In.", "energy_eV": {"HSE06": 950.972}, "of_which_Kumagai_Oba_correction_eV": 0.147}, {"method": "HSE06, with r²SCAN's change to the finer mesh in its energy", "charge": -2, "stable_for_fermi_levels_eV": null, "net_spin_μB": 0, "structure": "One In lies between the sites, with 3 In at 2.78 to 2.84 Å and 2 P at 2.99 Å. One O lies 0.62 Å from a 4-fold site of P, with 3 In at 2.16 to 2.18 Å. A 4-fold site of P is empty, 1.01 Å from the In and 4.68 Å from the O. A 4-fold site of In is empty, 1.59 Å from the In and 3.18 Å from the O. The two empty sites are 2.56 Å apart. Those two atoms are 4.16 Å apart.", "energy_eV": {"HSE06": 952.478}, "of_which_Kumagai_Oba_correction_eV": 0.472}], "search": {"charges_tried": [-4, -3, -2, -1, 0, 1, 2, 3, 4, 5, 6], "r2SCAN_relaxations_in_the_small_cell": 587, "r2SCAN_relaxations_in_the_main_cell": 129, "HSE06_relaxations": 31}, "host_crystal": {"lattice": "relaxed in r²SCAN", "primitive_cell_Å": ["2.9536 -2.9536 0.0000", "-2.9536 0.0000 -2.9536", "2.9536 2.9536 0.0000"], "atoms_Å": ["In 0.0000 0.0000 0.0000", "P 1.4768 -1.4768 -1.4768"], "static_permittivity_in_r2SCAN_xx_yy_zz": [12.7, 12.7, 12.7], "supercells": {"small": {"atoms": 64, "nearest_image_Å": 11.8}, "main": {"atoms": 216, "nearest_image_Å": 17.7, "matrix": [[-3, -6, -3], [-3, 0, 3], [-3, 0, -3]], "k_point": [0.23, -0.23, -0.25]}, "large": {"atoms": 512, "nearest_image_Å": 23.6}}}, "notes_on_the_results": {"notes_with_values_in_HSE06_unless_they_name_another_method": ["O_P–v_P(+2) has more of the host's atoms off their sites than at +4, so its further carriers may be held by the rearranged host as much as by the defect.", "O_P–v_P(0) has more of the host's atoms off their sites than at +4, so its further carriers may be held by the rearranged host as much as by the defect."]}, "run_times": ["search of many r²SCAN relaxations, four at a time, in the small cell, 16 runs (63 to 64 atoms): 1,058 to 2,410 s each on 16 vCPUs (AMD EPYC).", "r²SCAN relaxation, in the main cell, 131 runs: 4 to 23 s each on one H100.", "HSE06 band edges, in the primitive cell (2 atoms): 10 s on 32 vCPUs (AMD EPYC).", "r²SCAN band edges, in the primitive cell, 2 runs (2 atoms): 5 to 24 s each on 32 vCPUs (AMD EPYC).", "HSE06 relaxation, in the main cell, 32 runs: 12 to 136 s each on one H100.", "r²SCAN single point, in the main cell on 2×2×2 k-points, 48 runs: 8 to 22 s each on one H100.", "r²SCAN single point, in the main cell, 17 runs: 4 to 7 s each on one H100.", "r²SCAN relaxation, in the large cell, 7 runs: 12 to 42 s each on one H100."]}